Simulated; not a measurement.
{"formula": "Ca6AsP2Br3", "space_group": "C2/m", "property": "relaxed structure and formation energy", "method": {"name": "r²SCAN+rVV10", "program": "dft"}, "notes": ["A learned potential took the relaxation's first steps, and DFT finished it. No distortion of lower symmetry was looked for, except any that an order of spins or orbitals brings, so the crystal may be unstable against one.", "The hull is built from a list of measured and predicted phases of these elements, in the same method. Most of those were relaxed by a learned potential and then loosely by DFT, which in a few left the potential's cell as it was.", "A label such as Ca1 counts that element's sites, in the structure's order.", "Our list of phases has no other structure of this formula, so none was compared.", "The gap in r²SCAN+rVV10 is typically 20 to 30% too narrow, by our tests."], "structure": {"cell": {"a": 7.335, "b": 12.704, "c": 7.38, "beta": 109.33}, "sites": [["Ca", "4i", 0.2694, 0, 0.793], ["Ca", "8j", 0.2381, 0.1692, 0.2068], ["As", "2a", 0, 0, 0], ["P", "4g", 0, 0.3334, 0], ["Br", "2d", 0, 0.5, 0.5], ["Br", "4h", 0, 0.1673, 0.5]], "relaxed_in": "r²SCAN+rVV10", "before_relaxation": {"source": "a calculated one from the Alexandria database", "space_group": "C2/m", "cell": {"a": 7.391, "b": 12.803, "c": 7.509, "beta": 109.13}, "sites": [["Ca", "4i", 0.2712, 0, 0.7959], ["Ca", "8j", 0.2374, 0.1695, 0.2039], ["As", "2a", 0, 0, 0], ["P", "4g", 0, 0.3335, 0], ["Br", "2d", 0, 0.5, 0.5], ["Br", "4h", 0, 0.1678, 0.5]]}}, "values": {"formation_energy_eV_per_atom": -1.805, "energy_above_hull_meV_per_atom": 4, "cohesive_energy_eV_per_atom": 4.13, "band_gap_eV": 1.78, "gap_is_direct": false, "least_direct_gap_eV": 2.08, "density_g_per_cm3": 3.16, "volume_Å3_per_atom": 27.04, "magnetic_order": "none", "dimensions_of_bonding": 3, "is_polar": false, "nearest_neighbours_Å": {"Ca–P": 2.82, "Ca–As": 2.87, "Ca–Br": 3.15}, "neighbours": {"Ca1": "2 P at 2.82 Å, 1 As at 2.87 Å and 3 Br (1 at 3.16 and 2 at 3.20 Å) [CaP₂AsBr₃ octahedron, angles 83 to 97°]", "Ca2": "2 P at 2.82 Å, 1 As at 2.87 Å and 3 Br (1 at 3.15 and 2 at 3.20 Å) [CaP₂AsBr₃ octahedron, angles 83 to 97°]", "As": "6 Ca at 2.87 Å", "P": "6 Ca at 2.82 Å", "Br1": "6 Ca (2 at 3.16 and 4 at 3.20 Å)", "Br2": "6 Ca (2 at 3.15 and 4 at 3.20 Å)"}, "shortest_distances_of_other_pairs_Å": {"Ca–Ca": 3.73}, "lowest_mixture_of_other_formulas": [{"formula": "Ca2PBr", "space_group": "R-3m", "share_of_atoms": 0.667, "formation_energy_eV_per_atom": -1.808, "structure_is_by_analogy": true}, {"formula": "Ca2AsBr", "space_group": "C2/c", "share_of_atoms": 0.333, "formation_energy_eV_per_atom": -1.813, "structure_is_by_analogy": true}], "energy_above_that_mixture_meV_per_atom": 4}, "notes_on_the_results": {"notes": ["Through its 1 As, 2 P and 3 Br, each Ca shares edges with 12 Ca, and corners with 6 Ca (Ca–P/As/Br–Ca 179 to 180°).", "The formation energy is relative to fcc Ca, grey As, black P (measured enthalpies usually start from red P or else from white P, which lies higher) and solid Br₂.", "No moments survive from a start with parallel spins.", "The band gap is indirect, from Γ to the zone-boundary point k = (0.5, 0.5, −0.5). The least direct gap lies at the zone-boundary point k = (0, 1, 0). Here k is in the reciprocal axes of the conventional cell."], "on_the_method": {"known_error": "On compounds with a large volume per atom in our tests, it missed measured formation enthalpies by 0.06 eV per atom and volumes by 1.7% on average. Its competing phases and elements may have used any of our builds. Put on one zero, their energies agreed within 0.13 meV per atom in nine of ten, but about one magnetic run in fifty ended in another state."}}, "run_times": {"relaxation_and_ground_state": ["The learned potential PET-MAD, first guess at the structure, which DFT may not use (12 atoms): 12 s on 4 vCPUs (AMD EPYC).", "r²SCAN+rVV10 single point (12 atoms, 3×3×3 k-mesh, spin-polarised): 18 s on 4 vCPUs (Intel Xeon).", "r²SCAN+rVV10 single point (12 atoms, 5×5×5 k-mesh): 11 s on 16 vCPUs (Intel Xeon).", "r²SCAN+rVV10 relaxation (12 atoms, 3×3×3 k-mesh, 5 steps): 16 s on 16 vCPUs (Intel Xeon).", "r²SCAN+rVV10 single point with band energies, 2 runs (12 atoms, 3×3×3 k-mesh): 9 s (bands at 79 k-points) and 13 s (bands at 47 k-points) on 16 vCPUs (Intel Xeon).", "Together these used 15 vCPU-minutes."]}}